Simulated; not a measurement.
{"formula": "BiTiS2", "space_group": "R-3m", "property": "electric field gradients and quadrupole couplings", "method": {"name": "r²SCAN", "program": "dft", "known_error": "In our tests on 74 crystals, 83 quadrupole couplings of various elements lay typically 10% from the measured ones, and within 25% four times in five, though small ones can be far off."}, "notes": ["The gradients are for atoms at rest. Vzz is the tensor's principal value of largest size. A coupling is the size of eQVzz/h, for the isotope's tabulated quadrupole moment Q (Stone, IAEA, INDC(NDS)-0833, 2021, and for Bi arXiv:2503.19488). The gradients are calculated with harder PAW data than usual, which can change the gradients at elements other than Bi by about a tenth.", "Spin–orbit coupling is left out, which can move the gradients at and beside Bi. In our tests it moved some heavy elements' by next to nothing, and Bi's in Bi₂Se₃ by over half."], "caution": "Some of these results are doubtful; see the notes after them.", "structure": {"cell": {"a": 3.444, "c": 25.653}, "sites": [["Bi", "3a", 0, 0, 0], ["Ti", "3b", 0, 0, 0.5], ["S", "6c", 0, 0, 0.1112]], "relaxed_in": "r²SCAN", "starting_structure": "a calculated one from the Alexandria database"}, "values": {"sites": {"Bi": {"Vzz_1e21_V_per_m2": 67.5, "asymmetry": 0.0, "Vzz_axis": "along c (towards a neighbouring S)", "isotope": "209Bi", "quadrupole_coupling_size_MHz": 688, "highest_NQR_line_MHz": 115}, "Ti": {"Vzz_1e21_V_per_m2": -2.82, "asymmetry": 0.0, "isotope": "49Ti", "quadrupole_coupling_size_MHz": 16.9, "highest_NQR_line_MHz": 3.61}, "S": {"Vzz_1e21_V_per_m2": 4.73, "asymmetry": 0.0, "isotope": "33S", "quadrupole_coupling_size_MHz": 7.94, "highest_NQR_line_MHz": 3.97}}}, "ground_state": {"method": "r²SCAN", "program": "dft", "energy_above_hull_meV_per_atom": 35, "magnetic_order": "none"}, "notes_on_the_results": {"notes": ["By Löwdin's projections, Bi's p orbital along the axis of Vzz holds 0.73 electrons, and the two across it 1.04 each on average. These counts move charge from anions to cations, so they compare only between sites with like neighbours, and to about 0.03 electron. In our tests such counts followed large changes of a gradient, but not always those of about 10%.", "At Ti and S, a coarser mesh of k-points may change the gradient by up to a quarter, or by 0.04 × 10²¹ V/m² where it is small."]}, "run_times": {"this_property": ["r²SCAN single point with electric field gradients, 2 runs (4 atoms, 800 eV cutoff): 16 s (5,488 k-points) and 28 s (12,250 k-points) on 16 vCPUs (AMD EPYC).", "r²SCAN single point (4 atoms, 2,700 k-points): 25 s on 4 vCPUs (AMD EPYC).", "Together these used 13 vCPU-minutes."]}}